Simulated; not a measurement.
{"formula": "BaY2PdSe4", "space_group": "Cmcm", "property": "Bader charges", "method": {"name": "r²SCAN+rVV10, with Bader's analysis of the density", "program": "our DFT code", "known_error": "In our tests on over 100 crystals, our DFT code's and VASP's mean charges of an element differed by 0.01 e in the median, and by about 0.3 e at most, in perchlorates, where our DFT code's match a calculation with all the electrons."}, "notes": ["Sites are numbered by element in the order of the structure's list, and are given only where an element's atoms differ by 0.05 e or more.", "A Bader charge is not an oxidation state: in a salt it's usually smaller, and in an alloy it also counts how the atoms share the space.", "Our own script averages the atoms' charges, and gives any maximum of the density on a bond between two like atoms of a non-metal or metalloid to those atoms."], "caution": "The crystal's structure or ground state is in some doubt; see the notes after the results.", "values": {"mean_charges_e": {"Ba": 1.42, "Y": 1.93, "Pd": -0.28, "Se": -1.25}, "charges_of_unlike_sites_e": {"Se1": -1.4, "Se2": -1.1, "Se3": -1.25}, "mean_basin_volumes_Å3": {"Ba": 26.1, "Y": 15.3, "Pd": 21.0, "Se": 32.0}}, "structure": {"cell": {"a": 4.157, "b": 13.868, "c": 14.262}, "sites": [["Ba", "4c", 0, 0.1182, 0.25], ["Y", "8f", 0, 0.367, 0.0718], ["Pd", "4c", 0, 0.8439, 0.25], ["Se", "4a", 0, 0, 0], ["Se", "4c", 0, 0.4508, 0.25], ["Se", "8f", 0, 0.2706, 0.6082]], "relaxed_in": "r²SCAN+rVV10", "starting_structure": "a calculated one from the Alexandria database"}, "ground_state": {"method": "r²SCAN+rVV10", "program": "our DFT code", "energy_above_hull_meV_per_atom": 50, "magnetic_order": "none"}, "notes_on_the_results": {"notes": ["The remaining notes are on the crystal's structure and ground state.", "At its size, the gap in r²SCAN+rVV10 is typically 20 to 40% too narrow, by our tests, and can be under half the real one."]}, "run_times": {"this_property": ["Our DFT code, r²SCAN+rVV10 single point with Bader charges (16 atoms, 96 k-points): 26 s on 16 vCPUs (Intel Xeon)."]}}